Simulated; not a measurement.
{"formula": "La6CBi3", "space_group": "P2_1/c", "property": "orbital make-up of the electronic states", "method": {"name": "r²SCAN+rVV10, with Löwdin's projections of the states", "program": "our DFT code", "known_error": "In our tests on 61 crystals, our DFT code and VASP agreed within 0.05 eV on a centre and 1 point on a share nine times in ten, but another choice of orbitals often changes a share by 10 to 60% of itself, and typically moves a centre by 0.1 eV, or by 0.3 for an early metal's d and 0.7 for a metal's p."}, "notes": ["Our DFT code projects the states on free atoms' orbitals, made orthogonal by Löwdin's method, and our own script averages over energy, so counts and shares are approximate.", "A shell's centre is the mean energy of the middle 80% of its filled states, over all its element's atoms, and its marks are the means around their 10% and 90% points. Its count includes its share of the bonds, so a formally empty shell has one too.", "Energies are from the Fermi level, and states are counted down to −12 eV, or −17 for La 5d, C 2p, Bi 6s and Bi 6p. A shell may have gaps between its marks, so its centre is a mean and needn't be a level. Weight in a distant band can pull a mark far out, and the centre too.", "Densities of states are of both spins, and are converged to about 5%, except beside narrow peaks and in dips. Those at the Fermi level are averaged over about 0.1 eV, so beside a steep edge they take in its tail.", "The rest of the states lies in shells that aren't named, such as most elements' outer s, or in no orbital, as between the atoms. Most metals' empty p shells aren't projected on, so their neighbours' counts and shares take in part of that weight.", "The d shell of La is wide enough to take in part of the neighbours' states, so its weight in the filled states and at the Fermi level can be too high.", "The f shell of La is empty in the free atom, so its count is mixed in from other states, and its weight in the filled states and at the Fermi level depends much on the projection.", "These states are calculated without spin–orbit coupling, which would split Bi 6p.", "The remaining notes are on the crystal's structure and ground state.", "r²SCAN+rVV10 can give a metal moments that are too large, or that the real one lacks, and can choose the wrong order."], "values": {"filled_shells": {"La 5d": {"electrons_per_atom": 2.0, "centre_eV": null, "lower_mark_eV": null, "upper_mark_eV": -0.4}, "La 4f": {"electrons_per_atom": 0.2, "centre_eV": -1.51, "lower_mark_eV": -4.1, "upper_mark_eV": -0.3}, "C 2p": {"electrons_per_atom": 3.1, "centre_eV": -1.93, "lower_mark_eV": -2.9, "upper_mark_eV": -1.2}, "Bi 6s": {"electrons_per_atom": 1.6, "centre_eV": -10.83, "lower_mark_eV": -11.1, "upper_mark_eV": -10.5}, "Bi 6p": {"electrons_per_atom": 3.6, "centre_eV": -2.4, "lower_mark_eV": -3.4, "upper_mark_eV": -1.2}}, "states_at_the_fermi_level_per_eV_per_atom": 0.58, "mean_states_per_eV_per_atom_in_ranges_from_the_fermi_level": {"−1.5 to 0 eV": 0.54, "−0.3 to 0 eV": 0.35, "0 to 0.3 eV": 0.78, "0 to 1.5 eV": 1.08}, "shares_at_the_fermi_level_percent": {"La 5d": 78, "La 4f": 7, "Bi 6p": 5, "C 2p": 2, "the rest": 8}, "states_at_the_fermi_level_per_eV_per_atom_of_its_element": {"La 5d": 0.75, "La 4f": 0.067, "C 2p": 0.099, "Bi 6s": 0.008, "Bi 6p": 0.092}}, "structure": {"cell": {"a": 6.961, "b": 8.545, "c": 13.104, "beta": 122.6}, "sites": [["La", "4e", 0.0906, 0.0388, 0.223], ["La", "4e", 0.1839, 0.7208, 0.0551], ["La", "4e", 0.3778, 0.1538, 0.0493], ["C", "2a", 0, 0, 0], ["Bi", "2d", 0.5, 0, 0.5], ["Bi", "4e", 0.3169, 0.1099, 0.74]], "relaxed_in": "r²SCAN+rVV10", "starting_structure": "a calculated one from the Alexandria database"}, "ground_state": {"method": "r²SCAN+rVV10", "program": "our DFT code", "energy_above_hull_meV_per_atom": 81, "magnetic_order": "antiferromagnetic"}, "notes_on_the_results": {"notes": ["Part of La 5d lies far down, among the s bands, which pull its lower mark down to −6.1 eV, and can pull its centre too, which comes out at −1.89 eV, so neither is given as a value.", "Within 1.5 eV of the Fermi level the density of states, per eV and atom and averaged over about 0.1 eV, is highest (2.18) at the upper end of that range. Within 1.5 eV of the Fermi level it is lowest (0.27) at −0.95 eV."]}, "run_times": {"this_property": ["Our DFT code, r²SCAN+rVV10 single point with density of states, with its SCF unconverged (40 atoms, 4×4×4 k-mesh, 6×6×6 k-mesh for the density of states, spin-polarised): 9.6 min on 32 vCPUs (AMD EPYC).", "Our DFT code, r²SCAN+rVV10 single point with density of states (40 atoms, 4×4×4 k-mesh, 6×6×6 k-mesh for the density of states, spin-polarised): 28 min on 32 vCPUs (Intel Xeon).", "Together these used 20 vCPU-hours."]}}